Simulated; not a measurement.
{"formula": "Ti2PdPtCu2Al2", "space_group": "P-4m2", "property": "plasma frequency and Fermi velocity", "method": {"name": "r²SCAN", "program": "The DFT code and BoltzTraP2 26.3.1", "known_error": "In our tests on 28 metals, its plasma frequencies missed the measured ones by 13% in the median and were mostly too high, most of all in the magnets Fe and FeSn, at 1.7 and 2.6 times the measured."}, "notes": ["BoltzTraP2 interpolated the bands from 180 irreducible k-points. The sums over the Fermi surface are at 300 K, without spin–orbit coupling. The plasma frequency is Drude's, unscreened. All electrons are taken to have one mean free path λ, which isn't calculated. Correlations that make electrons heavier are left out."], "values": {"plasma_frequency_eV": 2.67, "rms_fermi_velocity_1e5_m_per_s": 2.94, "resistivity_times_mean_free_path_1e-16_ohm_m2": 22.1, "lowest_plasma_frequency_eV": 2.6, "highest_plasma_frequency_eV": 2.7, "resistivity_times_mean_free_path_along_best_axis_1e-16_ohm_m2": 21.1, "resistivity_times_mean_free_path_along_worst_axis_1e-16_ohm_m2": 24.3}, "structure": {"cell": {"a": 4.321, "c": 6.109}, "sites": [["Ti", "2g", 0, 0.5, 0.2511], ["Pd", "1a", 0, 0, 0], ["Pt", "1c", 0.5, 0.5, 0.5], ["Cu", "1b", 0.5, 0.5, 0], ["Cu", "1d", 0, 0, 0.5], ["Al", "2g", 0, 0.5, 0.7521]], "relaxed_in": "r²SCAN", "starting_structure": "a calculated one from the Open Quantum Materials Database"}, "ground_state": {"method": "r²SCAN", "program": "dft", "energy_above_hull_meV_per_atom": 3, "magnetic_order": "none"}, "notes_on_the_results": {"notes": ["The plasma frequency is 2.70 eV in the ab plane and 2.60 along c, with a root mean square of 2.67. On their own k-mesh, these sums have 0.45 states per eV and atom at the Fermi level.", "The resistivity times λ is 21.1 × 10⁻¹⁶ Ω m² in the ab plane and 24.3 along c, with a harmonic mean of 22.1."]}, "run_times": {"this_property": ["r²SCAN single point with band energies, 2 runs (8 atoms, 392 k-points): 19 s (bands at 75 k-points) and 28 s (bands at 180 k-points) on 4 vCPUs (AMD EPYC).", "r²SCAN single point with band energies (8 atoms, 392 k-points, bands at 320 k-points): 14 s on 16 vCPUs (AMD EPYC).", "BoltzTraP2, band interpolation and Boltzmann transport, 2 runs (8 atoms, 6 bands): 3 s (75 irreducible k-points) and 3 s (180 irreducible k-points) on 4 vCPUs (AMD EPYC).", "Together these used 7.3 vCPU-minutes."]}}